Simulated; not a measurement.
{"guest": "Ni", "face": "NiAl(100)", "about": "Ni in place of Al, from the face inwards. That bears on whether it gathers at the face of a growing film of NiAl, or is buried in it. The face was cut from the crystal with a = 2.88 Å, with Al outermost.", "method": "Plane-wave PAW DFT in VASP 6.6.1, with its usual datasets at 450 eV. rev-vdW-DF2 made the structures, from the proposals of the learned potential PET-MAD. RPBE, BEEF-vdW and r²SCAN+rVV10 are single points on those, with all lengths scaled to each one's own lattice. The face is an ideal one, in a small cell with no other defect, and energies are electronic unless they say otherwise. The slab is Al40Ni32, 11.5 Å thick with its lowest 24 atoms held, in a cell of 0.66 nm² by 25 Å. Its k-mesh is 3×3 for structures and 4×4 shifted for energies, which are extrapolated from a Gaussian smearing of 0.2 eV, and have a dipole correction. The slab's runs have no spin, and each state was tested for a magnet from one start in rev-vdW-DF2. Against rev-vdW-DF2's, lengths are +1.3% in RPBE, +0.7% in BEEF-vdW, -0.7% in r²SCAN+rVV10. The guest is counted from ferromagnetic solid Ni, and the atom that it replaces from solid Al, which needn't be in equilibrium with this compound.", "search": "One Al atom was replaced in each of 3 of its planes. At each site, PET-MAD relaxed 32 starts up to 1.5 Å off the site, and DFT the lowest one or two that stayed within 2.4 Å of it and left the other atoms on theirs. Any structure in which whole planes of the film had slid was set aside, even if lower, since these values are for the unfaulted film. The guest may be lower between the atoms, on top of the face, or where a neighbour has filled the site, none of which is sought here, and nor is any barrier.", "known_errors": ["Our check against measurements, mostly quoted ones, had only lone atoms in pure metals, with no halogen and only two on a lattice site. It added the interstitials' zero-point energies. For the deepest H's energy against the enthalpy of solution in the bulk, in 14 cases (H), rev-vdW-DF2 was off by a mean 0.11 eV (24% of their mean size), and by 21% in the changes between them, which met our mark. The first figure is 42% in RPBE, 52% in BEEF-vdW and 23% in r²SCAN+rVV10. For the face's state against the deepest, beside the enthalpy of segregation, in 15 cases (C, S, Si and H), rev-vdW-DF2 was off by a mean 0.29 eV (23% of their mean size), and by 56% in the changes between them, which missed our mark. The first figure is 25% in RPBE, 25% in BEEF-vdW and 30% in r²SCAN+rVV10. Those on a lattice site were off by 0.70 eV (50%) and 0.75 eV (79%), against measurements that we had marked beforehand as weak.", "In random samples, the differences between a case's states and tops moved by a mean 0.01 eV (1% of their mean size) and at most 0.10 eV, in 174 cases, with two more k-points each way in rev-vdW-DF2. Lone atoms' formation energies then moved by a mean 0.01 eV (1% of their mean size) and at most 0.14 eV, in 171 cases. The Bader charges' grid wasn't tested.", "Our DFT code, a second code with its own datasets, differed on the energies between states and tops by a mean 0.02 eV (1% of their mean size) and at most 0.14 eV, in 122 cases, and in r²SCAN+rVV10 by a mean 0.02 eV (1% of their mean size) and at most 0.15 eV, in 122 cases. It didn't repeat the formation energies.", "On lattice sites, a larger slab moved those differences in rev-vdW-DF2 by a mean 0.11 eV (13% of their mean size) and at most 0.53 eV, in 18 cases, and the formation energies by a mean 0.09 eV (5% of their mean size) and at most 0.59 eV, in 20 cases.", "Between the atoms, a larger slab moved those differences in rev-vdW-DF2 by a mean 0.08 eV (4% of their mean size) and at most 0.37 eV, in 9 cases, and the formation energies by a mean 0.05 eV (4% of their mean size) and at most 0.20 eV, in 9 cases.", "With three times the starts, on the same potential, 1 of 119 states and 1 of 15 tops were new or over 0.05 eV lower."], "sites": [{"site_under_the_outermost_atoms_Å": 0.0, "the_guest_lies": "in the site", "formation_energy_eV": {"rev-vdW-DF2": 0.2, "RPBE": 0.12, "BEEF-vdW": 0.12, "r²SCAN+rVV10": 0.37, "range": "0.25 eV, 123% of their mean size", "signs": "agree"}, "energy_over_that_at_5.7_Å_eV": {"rev-vdW-DF2": -0.85, "RPBE": -0.92, "BEEF-vdW": -0.94, "r²SCAN+rVV10": -0.88, "range": "0.09 eV, 10% of their mean size", "signs": "agree"}, "in_rev-vdW-DF2": {"move_off_the_site_Å": 0.1, "height_over_the_clean_face's_outermost_atoms_Å": -0.1, "nearest_neighbours_Å": {"Ni": [2.51, 2.51, 2.51, 2.51], "Al": [2.66, 2.66, 2.66, 2.66, 2.67]}, "bader_charge_e": -0.5, "largest_move_of_a_film_atom_Å": 0.22, "it_and_its_neighbours_Å": "Ni 0.00 0.00 -0.10; Ni -2.10 0.00 -1.47; Ni 0.00 2.11 -1.47; Ni 2.11 0.00 -1.47; Ni 0.00 -2.11 -1.47; Al 1.88 -1.88 0.00; Al 1.88 1.88 0.00; Al -1.88 1.88 0.00; Al -1.88 -1.88 0.00; Al 0.00 0.00 -2.77"}}, {"site_under_the_outermost_atoms_Å": 2.9, "the_guest_lies": "in the site", "formation_energy_eV": {"rev-vdW-DF2": 0.76, "RPBE": 0.74, "BEEF-vdW": 0.77, "r²SCAN+rVV10": 0.98, "range": "0.24 eV, 30% of their mean size", "signs": "agree"}, "energy_over_that_at_5.7_Å_eV": {"rev-vdW-DF2": -0.29, "RPBE": -0.3, "BEEF-vdW": -0.29, "r²SCAN+rVV10": -0.26, "range": "0.04 eV, 14% of their mean size", "signs": "agree"}, "in_rev-vdW-DF2": {"move_off_the_site_Å": 0.05, "height_over_the_clean_face's_outermost_atoms_Å": -2.8, "nearest_neighbours_Å": {"Al": [2.55, 2.77, 2.77, 2.77, 2.77, 2.86], "Ni": [2.56, 2.56, 2.56, 2.56, 2.62, 2.62, 2.62, 2.62]}, "bader_charge_e": -0.32, "largest_move_of_a_film_atom_Å": 0.25, "it_and_its_neighbours_Å": "Ni 0.00 0.00 -2.80; Al 0.00 0.00 -0.25; Ni 0.00 -2.05 -4.33; Ni 0.00 2.05 -4.33; Ni 2.05 0.00 -4.33; Ni -2.05 0.00 -4.33; Ni 0.00 2.13 -1.28; Ni -2.13 0.00 -1.28; Ni 0.00 -2.13 -1.28; Ni 2.13 0.00 -1.28; Al 1.96 -1.96 -2.85; Al 1.96 1.96 -2.85; Al -1.96 1.96 -2.85; Al -1.96 -1.96 -2.85; Al 0.00 0.00 -5.66"}}, {"site_under_the_outermost_atoms_Å": 5.7, "the_guest_lies": "in the site", "formation_energy_eV": {"rev-vdW-DF2": 1.05, "RPBE": 1.04, "BEEF-vdW": 1.07, "r²SCAN+rVV10": 1.24, "range": "0.20 eV, 18% of their mean size", "signs": "agree"}, "in_rev-vdW-DF2": {"move_off_the_site_Å": 0.01, "height_over_the_clean_face's_outermost_atoms_Å": -5.72, "nearest_neighbours_Å": {"Ni": [2.5, 2.5, 2.5, 2.5, 2.51, 2.51, 2.51, 2.51], "Al": [2.77, 2.81, 2.81, 2.81, 2.81, 2.89]}, "bader_charge_e": -0.21, "largest_move_of_a_film_atom_Å": 0.1, "it_and_its_neighbours_Å": "Ni 0.00 0.00 -5.72; Ni 0.00 2.04 -7.17; Ni 0.00 -2.04 -7.17; Ni -2.04 0.00 -7.17; Ni 2.04 0.00 -7.17; Ni 0.00 -2.07 -4.30; Ni 0.00 2.07 -4.30; Ni -2.07 0.00 -4.30; Ni 2.07 0.00 -4.30; Al 0.00 0.00 -2.95; Al 1.99 1.99 -5.73; Al -1.99 -1.99 -5.73; Al -1.99 1.99 -5.73; Al 1.99 -1.99 -5.73; Al 0.00 0.00 -8.60"}}], "doubts": ["Some of these results are doubtful; see the notes after them."], "notes_on_the_results": {"doubts": ["The clean slab may be a magnet, as its test with spin gave no usable energy."]}, "run_times": ["rev-vdW-DF2 single points on a crystal at several volumes in VASP, 3 runs (1 to 2 atoms): 356 to 381 s each on 16 vCPUs (AMD EPYC).", "RPBE single points on a crystal at several volumes in VASP, 3 runs (1 to 2 atoms): 19 to 41 s each on 16 vCPUs (AMD EPYC).", "BEEF-vdW single points on a crystal at several volumes in VASP, 3 runs (1 to 2 atoms): 347 to 385 s each on 16 vCPUs (AMD EPYC).", "r²SCAN+rVV10 single points on a crystal at several volumes in VASP, 3 runs (1 to 2 atoms): 86 to 106 s each on 16 vCPUs (AMD EPYC).", "a search with the learned potential PET-MAD, 4 runs (72 atoms): 48 to 79 s each on 16 vCPUs (AMD EPYC, Intel Xeon).", "rev-vdW-DF2 relaxation of a slab in VASP, with the learned potential PET-MAD choosing the steps, 5 runs (72 atoms): 341 to 763 s each on 16 vCPUs (AMD EPYC, Intel Xeon).", "rev-vdW-DF2 single point on a slab in VASP, with Bader's charges by critic2, 4 runs (72 atoms): 471 to 618 s each on 16 vCPUs (AMD EPYC, Intel Xeon).", "RPBE, BEEF-vdW and r²SCAN+rVV10 single points on a slab in VASP, 4 runs (72 atoms): 2,121 to 3,909 s each on 16 vCPUs (AMD EPYC, Intel Xeon).", "rev-vdW-DF2 test for spin in VASP, 4 runs (72 atoms): 5,121 to 9,382 s each on 16 vCPUs (AMD EPYC)."]}